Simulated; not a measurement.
{"formula": "BaW2TeO9", "space_group": "P2_1", "property": "band gap under pressure", "method": {"name": "r²SCAN, from cells of slightly less and more volume with the shape and atoms relaxed, at 0 K", "program": "dft", "known_error": "In our tests of r²SCAN on nine mostly stiff crystals without moments, the gap's dE/d ln V was on average 1.0 eV from the measured one and its dE/dP 7 meV per GPa, though a soft crystal's error per GPa can be many times that."}, "notes": ["The slopes leave out spin–orbit coupling, which can change them.", "The remaining notes are on the crystal's structure and ground state.", "A real form can lie above another if it is made at high pressure or temperature. DFT can also misrank two forms, as r²SCAN puts rutile above anatase, and hcp Co above bcc.", "In a wide-gap oxide of Ti, V, Nb, Ta, Mo or W, the gap in r²SCAN is typically 0 to 15% below the measured edge of absorption, by our tests."], "caution": "Some of these results are doubtful; see the notes after them.", "structure": {"cell": {"a": 5.518, "b": 7.471, "c": 8.914, "beta": 90.38}, "sites": [["Ba", "2a", 0.2339, 0, 0.4372], ["W", "2a", 0.2797, 0.5201, 0.2638], ["W", "2a", 0.2777, 0.6985, 0.8243], ["Te", "2a", 0.1231, 0.2588, 0.9134], ["O", "2a", 0.0117, 0.144, 0.7037], ["O", "2a", 0.0399, 0.4813, 0.8289], ["O", "2a", 0.0494, 0.3413, 0.1254], ["O", "2a", 0.2074, 0.6779, 0.0564], ["O", "2a", 0.2123, 0.7195, 0.6314], ["O", "2a", 0.2692, 0.3719, 0.416], ["O", "2a", 0.4668, 0.9047, 0.8562], ["O", "2a", 0.4826, 0.0463, 0.1712], ["O", "2a", 0.478, 0.6844, 0.3334]], "relaxed_in": "r²SCAN", "starting_structure": "a measured one from the Crystallography Open Database"}, "values": {"gap_slope_with_pressure_meV_per_GPa": -32.9, "gap_slope_with_log_volume_eV": 2.03, "least_direct_gap_slope_with_log_volume_eV": 0.27, "hydrostatic_bulk_modulus_GPa": 61.8}, "ground_state": {"method": "r²SCAN", "program": "dft", "energy_above_hull_meV_per_atom": 8, "band_gap_eV": 3.68, "band_gap_with_spin_orbit_eV": 3.6, "magnetic_order": "none"}, "notes_on_the_results": {"notes": ["With 2% less and more volume (steps of 0.02 in ln V), and the shape and atoms relaxed, the pressure changes by +1.32 and −1.15 GPa, which is a bulk modulus of 61.8 GPa. Each 1% of volume changes a by 0.51%, b by 0.18% and c by 0.31%, and the angles too.", "The r²SCAN gap changes by −44 meV when squeezed and by +37 meV when stretched, so dE/d ln V is 2.03 eV and dE/dP is −32.9 meV per GPa.", "The least direct gap changes by −4 meV when squeezed and by +7 meV when stretched, so its dE/d ln V is 0.27 eV and its dE/dP is −4.4 meV per GPa.", "A slope of under 1 eV in the volume is within the method's error, so even its sign is unsure.", "The remaining notes are on the crystal's structure and ground state.", "The crystal lies 8 meV per atom above another structure of this formula, in space group Pnma."]}, "run_times": {"this_property": ["r²SCAN relaxation in a fixed cell, 9 runs (26 atoms, 112 k-points): from 43 s (4 steps) to 96 s (6 steps) on 16 vCPUs, summing to 11 min.", "r²SCAN single point with band energies, 3 runs (26 atoms, 24 k-points): from 16 s (bands at 37 k-points) to 21 s (bands at 38 k-points) on 16 vCPUs (AMD EPYC), summing to 53 s.", "Together these used 3.0 vCPU-hours."]}}